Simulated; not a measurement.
{"formula": "S", "space_group": "P3_221", "property": "relaxed structure and formation energy", "method": {"name": "r²SCAN+rVV10", "program": "dft", "known_error": "On crystals of molecules or chains in our tests, it missed measured formation enthalpies by 0.07 eV per atom and volumes by 3% on average."}, "notes": ["A learned potential took the relaxation's first steps, and DFT finished it. No distortion of lower symmetry was looked for, except any that an order of spins or orbitals brings, so the crystal may be unstable against one.", "The hull is built from a list of measured and predicted phases of these elements, in the same method. Most of those were relaxed by a learned potential and then loosely by DFT, which in a few left the potential's cell as it was.", "A label such as S1 counts that element's sites, in the structure's order.", "The gap in r²SCAN+rVV10 is typically 20 to 30% too narrow, by our tests."], "structure": {"cell": {"a": 7.526, "c": 4.369}, "sites": [["S", "3a", 0.1132, 0, "2/3"], ["S", "6c", 0.2341, 0.6889, 0.0955]], "relaxed_in": "r²SCAN+rVV10", "before_relaxation": {"source": "a calculated one from the Materials Project", "space_group": "P3_221", "cell": {"a": 7.848, "c": 4.372}, "sites": [["S", "3a", 0.1075, 0, "2/3"], ["S", "6c", 0.2401, 0.6898, 0.0997]]}}, "values": {"formation_energy_eV_per_atom": 0.023, "energy_above_hull_meV_per_atom": 23, "cohesive_energy_eV_per_atom": 3.05, "band_gap_eV": 2.13, "gap_is_direct": false, "least_direct_gap_eV": 2.3, "density_g_per_cm3": 2.24, "volume_Å3_per_atom": 23.81, "magnetic_order": "none", "dimensions_of_bonding": 1, "is_polar": false, "nearest_neighbours_Å": {"S–S": 2.06}, "neighbours": {"S1": "2 S at 2.07 Å (104° apart)", "S2": "2 S at 2.06 Å (104° apart)"}}, "measured": ["Measured on S (orthorhombic, Fddd): band gap 2.6 eV.", "Measured on S (Fddd): band gap 2.6 eV (300 K).", "Measured on S (native sulfur, Fddd): band gap 2.6 eV (approximate).", "Measured on S (Fddd): cohesive energy 276.98 kJ/mol (atomisation enthalpy from standard state).", "Measured on S (Fddd): cohesive energy 276.98 kJ/mol, or 2.8707 eV per atom (atomisation enthalpy from standard state).", "Measured on S (Fddd): cohesive energy 2.85 eV per atom (0 K).", "Measured on S (S8 molecular solid, Fddd): density 2.07 g/cm³ (298 K).", "Measured on S (Fddd): density 2.06 g/cm³ (specific gravity).", "Measured on S (monoclinic, P21/c): formation enthalpy 0.071 kcal/mol (298.15 K).", "Measured on S (monoclinic, P21/c): formation enthalpy 0.3 kJ/mol, or 0.00311 eV/atom (relative to orthorhombic S).", "Measured on S (monoclinic β, P21/c): formation enthalpy 0.3 kJ/mol (relative to rhombic sulfur).", "Measured on S (Fddd): volume 25.32 Å³/atom (diffraction).", "Measured on S (Fddd): volume 26.15 Å³/atom (293 K, diffraction).", "Measured on S (Fddd): volume 25.78 Å³/atom (diffraction)."], "notes_on_the_results": {"notes": ["The strongest bonds, judged by their lengths, form chains, and the shortest contact between those is S–S at 3.46 Å.", "The formation energy is relative to orthorhombic S₈.", "Another structure of this formula, a measured one (COD 9011362) in space group Fddd, made of separate S₈ molecules, lies 23 meV per atom below the crystal. That structure has a formation energy of 0.000 eV per atom and 25.2 Å³ per atom, and is listed with 32 atoms in its primitive cell. On its own mesh of k-points, that structure's gap is 2.2 eV in r²SCAN+rVV10.", "No moments survive from a start with parallel spins.", "The band gap is indirect, from a point near k = (0, 0, 0.33) to L. The least direct gap lies at L. Here k is in the reciprocal axes of the conventional cell."]}, "run_times": {"relaxation_and_ground_state": ["r²SCAN+rVV10 single point (9 atoms, 36 k-points, spin-polarised): 22 s on 4 vCPUs (Intel Xeon).", "r²SCAN+rVV10 relaxation (9 atoms, 36 k-points, 13 steps): 1.9 min on 4 vCPUs (Intel Xeon).", "r²SCAN+rVV10 relaxation (9 atoms, 243 k-points, 2 steps): 9 s on 16 vCPUs (AMD EPYC).", "r²SCAN+rVV10 single point with band energies, 3 runs (9 atoms, 45 k-points): from 11 s (bands at 18 k-points) to 20 s (bands at 51 k-points) on 4 vCPUs (Intel Xeon), summing to 48 s.", "Together these used 15 vCPU-minutes."]}}